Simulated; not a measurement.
{"formula": "Sr2YPd4Sb3", "space_group": "P-4m2", "property": "orbital make-up of the electronic states", "method": {"name": "r²SCAN, with Löwdin's projections of the states", "program": "our DFT code", "known_error": "In our tests on 61 crystals, our DFT code and VASP agreed within 0.05 eV on a centre and 1 point on a share nine times in ten, but another choice of orbitals often changes a share by 10 to 60% of itself, and typically moves a centre by 0.1 eV, or by 0.3 for an early metal's d and 0.7 for a metal's p."}, "notes": ["Our DFT code projects the states on free atoms' orbitals, made orthogonal by Löwdin's method, and our own script averages over energy, so counts and shares are approximate.", "A shell's centre is the mean energy of the middle 80% of its filled states, over all its element's atoms, and its marks are the means around their 10% and 90% points. Its count includes its share of the bonds, so a formally empty shell has one too.", "Energies are from the Fermi level, and states are counted down to −12 eV, or −17 for Y 4d, Sb 5s and Sb 5p. A shell may have gaps between its marks, so its centre is a mean and needn't be a level. Weight in a distant band can pull a mark far out, and the centre too.", "Densities of states are of both spins, and are converged to about 5%, except beside narrow peaks and in dips. Those at the Fermi level are averaged over about 0.1 eV, so beside a steep edge they take in its tail.", "The rest of the states lies in shells that aren't named, such as most elements' outer s, or in no orbital, as between the atoms. Most metals' empty p shells aren't projected on, so their neighbours' counts and shares take in part of that weight.", "The empty d shell of Sr is projected on for the shares, and not for the counts.", "The d shells of Sr and Y are wide enough to take in part of the neighbours' states, so their weight in the filled states and at the Fermi level can be too high.", "These states are calculated without spin–orbit coupling, which would split Sb 5p."], "values": {"filled_shells": {"Y 4d": {"electrons_per_atom": 2.1, "centre_eV": -2.69, "lower_mark_eV": -6.3, "upper_mark_eV": -0.3}, "Pd 4d": {"electrons_per_atom": 9.4, "centre_eV": -3.24, "lower_mark_eV": -4.5, "upper_mark_eV": -1.7}, "Sb 5s": {"electrons_per_atom": 1.6, "centre_eV": -9.88, "lower_mark_eV": -10.4, "upper_mark_eV": -5.3}, "Sb 5p": {"electrons_per_atom": 3.9, "centre_eV": -3.17, "lower_mark_eV": -5.0, "upper_mark_eV": -0.6}}, "states_at_the_fermi_level_per_eV_per_atom": 0.57, "mean_states_per_eV_per_atom_in_ranges_from_the_fermi_level": {"−1.5 to 0 eV": 0.55, "−0.3 to 0 eV": 0.55, "0 to 0.3 eV": 0.43, "0 to 1.5 eV": 0.39}, "shares_at_the_fermi_level_percent": {"Sb 5p": 30, "Pd 4d": 23, "Sr 4d": 17, "Y 4d": 14, "Sb 5s": 2, "the rest": 13}, "states_at_the_fermi_level_per_eV_per_atom_of_its_element": {"Sr 4d": 0.49, "Y 4d": 0.79, "Pd 4d": 0.33, "Sb 5s": 0.042, "Sb 5p": 0.58}}, "structure": {"cell": {"a": 4.565, "c": 11.488}, "sites": [["Sr", "2g", 0, 0.5, 0.2768], ["Y", "1a", 0, 0, 0], ["Pd", "1c", 0.5, 0.5, 0.5], ["Pd", "1d", 0, 0, 0.5], ["Pd", "2g", 0, 0.5, 0.8553], ["Sb", "1b", 0.5, 0.5, 0], ["Sb", "2g", 0, 0.5, 0.6255]], "relaxed_in": "r²SCAN", "starting_structure": "a calculated one from the Alexandria database"}, "ground_state": {"method": "r²SCAN", "program": "our DFT code", "energy_above_hull_meV_per_atom": 92, "magnetic_order": "none"}, "notes_on_the_results": {"notes": ["Within 1.5 eV of the Fermi level the density of states, per eV and atom and averaged over about 0.1 eV, is highest (0.73) at −1.00 eV. Within 1.5 eV of the Fermi level it is lowest (0.29) at +1.15 eV."]}, "run_times": {"this_property": ["Our DFT code, r²SCAN single point with density of states, 2 runs (10 atoms, 192 k-points, 1,350-point k-mesh for the density of states): 29 to 33 s each on 16 vCPUs (AMD EPYC).", "Of these, the runs added for the analysis of the shells (methods run: r²SCAN) used 7.7 vCPU-minutes.", "Of these, the runs added for the analysis of the Fermi level (methods run: r²SCAN) used 8.8 vCPU-minutes.", "A calculation may also rest on runs that weren't added for it."]}}